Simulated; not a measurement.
{"material": "amorphous Si₆₄Al₂₅B₆P₅ oxide", "family": "silicate glasses and oxynitrides", "design": {"base": "Si", "second": "Al", "second_percent": 25, "third": "B", "third_percent": 6, "fourth": "P", "fourth_percent": 5, "nitrogen": 0}, "nominal_atomic_percent": {"Al": 8.71, "B": 2.09, "O": 65.16, "P": 1.74, "Si": 22.3}, "method": "One cell of this glass, which learned potentials quenched from the melt and DFT then relaxed. One cell's values scatter about the glass's. Springs kept the hot anions from pairing. So fast a quench leaves more disorder than a real glass has, and the composition may really crystallise or unmix. VASP then calculated the cells in r²SCAN+rVV10 at one k-point, without spin. A cell counts as relaxed if no force is over 0.15 eV/Å. A learned potential proposes how the ions follow a strain or a field, and directions in which it slides are pinned. That can leave one cell's modulus a fifth too high. The moduli are Voigt's averages, an upper bound. Neighbours are counted within 1.32 times the cation's usual distance to its three nearest anions, and their means are over the cations. The mean bond length averages each kind of bond's median. The formation energy is from the elements' crystals and molecules, whose runs had their own cutoff and k-meshes, with no correction. The electrons' responses are plain r²SCAN's. The spectrum is of independent electrons on a finer mesh, with the empty bands raised by HSE06's shift. Tauc's line is fitted where α is 30,000 to 200,000 per cm, and no gap is given where it ends well below the cells' lowest transitions. The index is at 633 nm, from ε∞ in a finite field, with that spectrum's dispersion.", "check_against_measurements": {"summary": "Against measurements on dense films and bulk glasses of oxides and oxynitrides, this method's mean error, and its root-mean-square error in a change, were: density 1% low and 5% (45 cases); Young's modulus 18% low and 21% (29 cases); index 1% high and 3% (34 cases); dielectric constant κ 3% low and 37% (76 cases); Tauc gap 13% low and 23% (31 cases, and 1 with no value). Over amorphous materials of all sorts, they were 1% high and 2% for 50 bond lengths, and 1% high and 13% for 53 coordination numbers. No formation energy or thermal conductivity was compared.", "properties": {"density": {"bar": "met", "least_change_taken_as_resolved": "12%"}, "Young's modulus": {"bar": "missed, with an error in a change of 21% (23% among films), against a bar of 11% and 64% for predicting no change", "least_change_taken_as_resolved": "26%"}, "refractive index": {"bar": "missed, with an error in a change of 4.1% among films, against a bar of 3.5% and 19% for predicting no change", "least_change_taken_as_resolved": "7%"}, "dielectric constant κ": {"bar": "missed, with an error in a change of 37% (45% among films), against a bar of 15% and 90% for predicting no change", "least_change_taken_as_resolved": "57%"}, "Tauc gap": {"bar": "missed, with an error in a change of 23%, against a bar of 9% and 39% for predicting no change", "least_change_taken_as_resolved": "26%"}, "mean bond length": {"bar": "missed, with an error in a change of 2.7% among films, against a bar of 2% and 22% for predicting no change", "least_change_taken_as_resolved": "4%"}, "mean coordination number": {"bar": "missed, with an error in a change of 13% (15% among films), against a bar of 10% and 69% for predicting no change", "least_change_taken_as_resolved": "17%"}}}, "atoms_in_the_cell": {"Al": 10, "B": 2, "O": 67, "P": 2, "Si": 22}, "density_g_per_cm3": 2.327, "youngs_modulus_gpa": 73.007, "mean_coordination": 3.944, "mean_bond_length_angstrom": 1.638, "formation_energy_ev_per_atom": -2.955, "static_dielectric_constant": 4.295, "refractive_index": 1.498, "tauc_gap_ev": 6.894, "bulk_modulus_gpa": 42.015, "shear_modulus_gpa": 30.159, "electronic_dielectric_constant": 2.22, "hse06_gap_between_levels_at_gamma_ev": 6.13, "failures": [], "structure_from_the_learned_potential": {"cubic_cell_side_angstrom": 11.394, "positions_angstrom": {"Al": [[9.15, 3.051, 0.246], [3.349, 10.975, 2.469], [7.382, 0.131, 0.541], [2.291, 6.292, 10.419], [10.554, 8.362, 8.017], [9.558, 5.938, 7.65], [11.213, 1.235, 6.363], [9.015, 10.94, 8.018], [0.591, 10.853, 8.768], [8.211, 3.92, 3.163]], "B": [[9.31, 7.944, 5.466], [4.898, 6.986, 0.23]], "O": [[4.163, 6.536, 10.457], [5.142, 7.471, 8.027], [1.154, 2.626, 0.792], [3.995, 7.671, 5.612], [5.591, 3.591, 0.284], [1.521, 4.787, 10.696], [5.885, 10.693, 11.359], [0.739, 7.84, 2.702], [4.054, 4.1, 2.312], [8.424, 6.471, 0.421], [1.581, 6.622, 6.183], [1.282, 1.937, 6.907], [5.232, 4.84, 8.571], [11.16, 6.605, 8.103], [10.482, 8.031, 4.779], [7.727, 1.849, 11.29], [10.195, 8.4, 11.176], [2.972, 1.2, 2.049], [7.169, 10.684, 4.391], [1.836, 3.244, 3.301], [9.52, 8.051, 2.295], [6.954, 0.544, 2.15], [8.739, 10.588, 0.058], [0.27, 0.051, 5.112], [8.539, 10.253, 6.53], [1.873, 7.393, 0.287], [8.118, 8.283, 4.926], [6.523, 6.467, 10.078], [3.698, 5.319, 6.647], [11.193, 10.774, 10.351], [6.741, 1.414, 6.841], [10.613, 0.339, 7.798], [10.892, 10.13, 3.16], [5.773, 1.529, 4.347], [9.085, 4.531, 6.87], [3.731, 9.599, 7.388], [7.708, 3.091, 4.953], [2.291, 11.286, 8.853], [10.11, 2.38, 5.723], [10.546, 3.385, 10.742], [6.156, 2.39, 9.291], [3.044, 5.586, 4.201], [1.114, 4.448, 7.675], [7.679, 0.248, 8.893], [6.67, 4.475, 2.613], [9.056, 3.178, 1.903], [3.574, 10.125, 0.923], [5.235, 6.114, 1.176], [1.939, 10.493, 3.451], [3.385, 3.078, 7.972], [1.271, 2.514, 9.495], [2.296, 6.636, 8.74], [0.447, 1.029, 2.803], [4.819, 10.734, 3.281], [0.517, 9.327, 7.935], [9.371, 7.557, 6.818], [1.806, 5.483, 2.017], [4.967, 0.253, 8.469], [5.185, 8.323, 0.367], [7.874, 4.173, 10.63], [4.117, 9.654, 9.938], [9.407, 4.632, 4.238], [8.903, 6.152, 9.2], [6.068, 9.202, 6.301], [10.947, 6.254, 1.015], [9.413, 9.449, 9.014], [5.391, 3.468, 6.208]], "P": [[0.578, 11.139, 3.669], [4.682, 9.766, 11.364]], "Si": [[1.643, 2.046, 2.197], [7.434, 9.639, 5.558], [7.966, 5.84, 10.408], [6.161, 0.169, 3.488], [4.728, 8.489, 6.805], [5.22, 6.339, 9.132], [9.228, 3.677, 5.523], [1.748, 2.965, 8.012], [1.025, 6.768, 1.496], [1.26, 6.058, 7.679], [3.707, 10.633, 8.629], [6.369, 2.349, 5.58], [3.068, 6.344, 5.598], [6.381, 1.024, 8.378], [2.68, 4.589, 2.999], [9.738, 7.307, 0.868], [9.888, 9.889, 10.598], [6.684, 2.973, 10.681], [4.437, 4.1, 7.338], [10.755, 8.49, 3.246], [5.431, 4.54, 1.633], [0.769, 3.367, 10.794]]}}, "structure_relaxed_by_dft": {"cubic_cell_side_angstrom": 11.339, "positions_angstrom": {"Al": [[9.092, 3.023, 0.195], [3.316, 10.975, 2.432], [7.337, 0.137, 0.551], [2.25, 6.284, 10.34], [10.533, 8.286, 8.052], [9.513, 5.887, 7.642], [11.177, 1.173, 6.349], [8.994, 10.871, 8.012], [0.616, 10.777, 8.793], [8.248, 3.853, 3.126]], "B": [[9.293, 7.922, 5.477], [4.847, 6.948, 0.283]], "O": [[4.106, 6.518, 10.45], [5.11, 7.469, 7.994], [1.063, 2.624, 0.74], [3.962, 7.653, 5.572], [5.509, 3.558, 0.28], [1.453, 4.783, 10.567], [5.853, 10.63, 11.321], [0.756, 7.777, 2.693], [4.09, 4.041, 2.41], [8.359, 6.405, 0.461], [1.533, 6.598, 6.142], [1.329, 1.865, 6.825], [5.175, 4.855, 8.537], [11.124, 6.524, 8.13], [10.465, 8.036, 4.79], [7.662, 1.84, 11.222], [10.134, 8.32, 11.169], [2.915, 1.255, 2.031], [7.147, 10.645, 4.363], [1.735, 3.324, 3.215], [9.464, 7.962, 2.337], [6.911, 0.595, 2.144], [8.694, 10.525, 0.107], [0.227, 0.009, 5.073], [8.516, 10.207, 6.516], [1.745, 7.447, 0.175], [8.089, 8.233, 4.94], [6.458, 6.478, 10.057], [3.673, 5.271, 6.535], [11.156, 10.701, 10.37], [6.732, 1.385, 6.795], [10.599, 0.304, 7.804], [10.835, 10.077, 3.092], [5.708, 1.531, 4.337], [9.018, 4.496, 6.846], [3.676, 9.576, 7.341], [7.713, 3.035, 4.892], [2.297, 11.253, 8.873], [10.071, 2.334, 5.752], [10.441, 3.366, 10.564], [6.117, 2.398, 9.211], [2.941, 5.642, 4.125], [1.119, 4.383, 7.575], [7.668, 0.256, 8.874], [6.719, 4.415, 2.558], [9.098, 3.128, 1.857], [3.52, 10.127, 0.889], [5.201, 6.061, 1.206], [1.921, 10.476, 3.415], [3.402, 3.044, 7.9], [1.273, 2.479, 9.41], [2.355, 6.554, 8.648], [0.401, 1.05, 2.794], [4.782, 10.689, 3.243], [0.563, 9.237, 7.987], [9.373, 7.514, 6.82], [1.996, 5.534, 1.82], [4.965, 0.234, 8.441], [5.114, 8.288, 0.439], [7.791, 4.164, 10.578], [4.122, 9.571, 9.888], [9.427, 4.577, 4.215], [8.842, 6.154, 9.176], [6.028, 9.191, 6.27], [10.896, 6.166, 1.059], [9.378, 9.383, 9.011], [5.453, 3.496, 6.197]], "P": [[0.552, 11.092, 3.631], [4.647, 9.718, 11.324]], "Si": [[1.568, 2.083, 2.154], [7.406, 9.605, 5.538], [7.894, 5.828, 10.373], [6.12, 0.183, 3.473], [4.687, 8.474, 6.766], [5.148, 6.349, 9.111], [9.211, 3.635, 5.506], [1.769, 2.911, 7.928], [1.037, 6.758, 1.439], [1.263, 5.991, 7.63], [3.695, 10.577, 8.605], [6.365, 2.338, 5.546], [3.019, 6.341, 5.544], [6.367, 1.014, 8.333], [2.676, 4.61, 2.934], [9.68, 7.218, 0.911], [9.847, 9.817, 10.602], [6.611, 2.961, 10.619], [4.434, 4.099, 7.284], [10.72, 8.439, 3.242], [5.425, 4.49, 1.653], [0.72, 3.357, 10.67]]}}, "run_times": ["melt and quench on the learned potential PET-MAD-S 1.6 (with VASP's single points, to correct its pressure), 6 runs (97 to 103 atoms): 7,289 to 11,183 s each on 4 vCPUs (AMD EPYC).", "r²SCAN+rVV10 relaxation in VASP, 6 runs (97 to 103 atoms): 303 to 902 s each on 16 vCPUs (AMD EPYC, Intel Xeon).", "r²SCAN response to a field in VASP, 4 runs (97 to 103 atoms): 1,128 to 1,638 s each on 16 vCPUs (AMD EPYC).", "r²SCAN response to a field in VASP (again, by damped steps, as the Born charges had missed their sum rule), with no result: 2,712 s on 16 vCPUs (AMD EPYC).", "r²SCAN+rVV10 force constants in VASP, 4 runs (97 to 103 atoms): 414 to 672 s each on 16 vCPUs (AMD EPYC, Intel Xeon).", "r²SCAN+rVV10 elastic constants in VASP, 5 runs (98 to 103 atoms): 792 to 1,443 s each on 16 vCPUs (AMD EPYC, Intel Xeon).", "HSE06 levels in VASP, 4 runs (97 to 103 atoms): 130 to 241 s each on 16 vCPUs (AMD EPYC).", "r²SCAN optical spectrum in VASP, 4 runs (97 to 103 atoms): 548 to 636 s each on 16 vCPUs (AMD EPYC, Intel Xeon).", "r²SCAN response to a field in VASP (again, by damped steps, as the Born charges had missed their sum rule), 3 runs (97 to 103 atoms): 1,663 to 2,708 s each on 16 vCPUs (AMD EPYC).", "r²SCAN+rVV10 elastic constants in VASP, with no result: 1,209 s on 16 vCPUs (AMD EPYC)."]}